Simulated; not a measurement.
{"formula": "TiNbRhAu", "space_group": "P4mm", "property": "electric field gradients and quadrupole couplings", "method": {"name": "r²SCAN", "program": "dft", "known_error": "These runs use the DFT code's usual PAW data, as the ground state did."}, "notes": ["The gradients are for atoms at rest. Vzz is the tensor's principal value of largest size. A coupling is the size of eQVzz/h, for the isotope's tabulated quadrupole moment Q (Stone, IAEA, INDC(NDS)-0833, 2021).", "Spin–orbit coupling is left out, which can move the gradients at and beside Au. In our tests it moved some heavy elements' by next to nothing, and Bi's in Bi₂Se₃ by over half.", "The gradients are those of the magnetic state, whose order, uneven filling of the orbitals or slight distortion can give a site a gradient or an asymmetry that the structure's symmetry forbids. Where it makes a site's atoms differ, the largest is given. An NQR line leaves out the hyperfine field of that order, which would split it."], "caution": "Some of these results are doubtful; see the notes after them.", "values": {"sites": {"Ti": {"Vzz_1e21_V_per_m2": 0.58, "asymmetry": 0.0, "isotope": "49Ti", "quadrupole_coupling_size_MHz": 3.49, "highest_NQR_line_MHz": 0.748}, "Nb": {"Vzz_1e21_V_per_m2": 0.93, "asymmetry": 0.0, "isotope": "93Nb", "quadrupole_coupling_size_MHz": 7.2, "highest_NQR_line_MHz": 1.2}, "Rh": {"Vzz_1e21_V_per_m2": 3.5, "asymmetry": 0.0}, "Au": {"Vzz_1e21_V_per_m2": -14.3, "asymmetry": 0.0, "Vzz_axis": "along c", "isotope": "197Au", "quadrupole_coupling_size_MHz": 190, "highest_NQR_line_MHz": 94.9}}}, "structure": {"cell": {"a": 2.865, "c": 7.861}, "sites": [["Ti", "1a", 0, 0, 0], ["Nb", "1a", 0, 0, 0.4643], ["Rh", "1b", 0.5, 0.5, 0.2207], ["Au", "1b", 0.5, 0.5, 0.7373]], "relaxed_in": "r²SCAN", "starting_structure": "a calculated one from the Alexandria database"}, "ground_state": {"method": "r²SCAN", "program": "dft", "energy_above_hull_meV_per_atom": 92, "magnetic_order": "ferromagnetic", "kind_of_order_is_decided_in_this_method": false}, "notes_on_the_results": {"notes": ["By Löwdin's projections in the DFT code, Au's d orbitals hold 9.57 electrons, and dxy + dx²−y² − (dxz + dyz)/2 − dz² is +0.04, with z along the axis of Vzz. These counts move charge from anions to cations, so they compare only between sites with like neighbours, and to about 0.03 electron. A positive imbalance makes Vzz more positive, but uneven p orbitals, which aren't counted, often outweigh it.", "The gradient at Au is less sure than the known error says. Those of linear gold(I) were 11 to 38% too small, and those of square-planar gold(III) up to 1.9 mm/s off, most of all where the measured one is near zero.", "At Ti, Nb and Rh, a coarser mesh of k-points may change the gradient by up to a quarter, or by 0.04 × 10²¹ V/m² where it is small.", "The remaining notes are on the crystal's structure and ground state.", "The magnetic order is undecided, since the lowest states are too close to rank with confidence. DFT often gives a metal weak moments that the real one lacks, so this one's may not be real."]}, "run_times": {"this_property": ["r²SCAN single point with electric field gradients (4 atoms, 15,680 k-points, spin-polarised): 2.5 min on 16 vCPUs (Intel Xeon).", "r²SCAN single point with electric field gradients on a coarser k-mesh as a check (4 atoms, 6,174 k-points, spin-polarised): 4.5 min on 4 vCPUs (Intel Xeon).", "r²SCAN single point (4 atoms, 3,456 k-points, spin-polarised): 89 s on 4 vCPUs (AMD EPYC).", "Together these used 63 vCPU-minutes."]}}